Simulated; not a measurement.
{"formula": "Y1.5Bi0.5Ir2O7", "space_group": "Fd-3m", "property": "random alloy", "of": {"alloy": "(Y1-xBix)2Ir2O7", "x": 0.25}, "method": {"name": "r²SCAN on a special quasirandom cell of 88 atoms, at 0 K and without the entropy of mixing", "program": "The DFT code, and icet 4.0 for the arrangement", "known_error": "We have no test on such alloys, and in our tests on eight alloys of two metals, the mixing energy missed the measured or fitted one by 17 meV per atom on average, and by 48 in Cu–Au."}, "notes": ["In our tests two codes' mixing energies differed by up to 1.3 meV per atom, which here would be 0.04 eV in the interaction parameter.", "In our tests on metals, r²SCAN made strong magnets' moments 14% too large on average, and gave moments to many that have no magnetic order, which can also shift a mixing energy.", "Without a U, r²SCAN's gap in a compound with moments on an open d shell can be several times too narrow, or missing.", "Spin–orbit coupling is left out, though it is strong on Ir, and can change or remove the moments, and with them the order and any gap.", "The cell holds only 4 Bi atoms, so it is a rough stand-in for a random alloy.", "The distances are means over each shared site's 8 nearest atoms."], "values": {"mixing_energy_meV_per_atom": -4.5, "interaction_parameter_eV_per_shared_site": -0.133, "formation_energy_eV_per_atom": -2.009, "net_spin_moment_μB_per_atom": 0.09, "mean_sizes_of_spin_moments_in_atomic_spheres_μB": {"Ir": 0.25}, "density_g_per_cm3": 9.2, "volume_Å3_per_atom": 12.05, "volume_above_vegards_law_percent": -0.2, "mean_nearest_neighbour_distances_Å": {"Y–O": 2.38, "Bi–O": 2.44}}, "structure": {"origin_choice": 2, "cell": {"a": 10.198}, "sites": [[{"Y": 0.75, "Bi": 0.25}, "16c", 0, 0, 0], ["Ir", "16d", 0.5, 0.5, 0.5], ["O", "8a", 0.125, 0.125, 0.125], ["O", "48f", 0.4143, 0.125, 0.125]], "relaxed_in": "r²SCAN", "starting_structure": "one between the relaxed Y2Ir2O7 and Bi2Ir2O7, both begun in the structure of Y2Ir2O7, which is a calculated one from the Materials Project"}, "ground_state": {"method": "r²SCAN", "program": "dft", "energy_above_hull_meV_per_atom": 0}, "notes_on_the_results": {"notes": ["The mixing energy takes the end members on the cell's own k-points, and would be −4.8 meV per atom with them on their usual meshes. In our tests on small cells of metals, the k-points left errors of up to 4 meV per atom in the mixing energy.", "The cell's spins were started in the ferromagnetic order that was found for Y2Ir2O7. No other start was tried, so a lower state may exist, and a real alloy's spins may be disordered. The mixing energy is taken from each end member's own lowest state, which for Bi2Ir2O7 has no moments.", "The structure is the supercell's average, in Y2Ir2O7's symmetry, and the atoms lie up to 0.07 Å from its sites. A learned potential took the relaxation's first steps, and DFT finished it.", "The formation energy is relative to hcp Y (ferromagnetic in r²SCAN, unlike the real metal; the moments lower that metal by about 40 meV per Y atom), rhombohedral Bi, fcc Ir and O₂ molecules."]}, "run_times": {"this_property": ["r²SCAN single point, 4 runs (22 atoms): from 8 s (5×5×5 k-mesh, light settings) to 16 s (4×4×4 k-mesh, spin-polarised) on 4 vCPUs (AMD EPYC), summing to 50 s.", "r²SCAN single point, 6 runs (spin-polarised): from 9 s (22 atoms, 7×7×7 k-mesh) to 1.7 min (44 atoms, 216 k-points) on 16 vCPUs, summing to 3.2 min.", "r²SCAN relaxation, 2 runs (spin-polarised): 10 s (22 atoms, 6×6×6 k-mesh, 5 steps) and 45 s (44 atoms, 72 k-points, 6 steps) on 16 vCPUs (AMD EPYC).", "r²SCAN single point with band energies, 2 runs (22 atoms, 432 k-points, spin-polarised): 8 s (bands at 12 k-points) and 15 s (bands at 47 k-points) on 16 vCPUs (AMD EPYC).", "r²SCAN single point with density of states (22 atoms, 4×4×4 k-mesh, 8×8×8 k-mesh for the density of states, spin-polarised): 8 s on 16 vCPUs (AMD EPYC).", "r²SCAN+SOC single point with density of states (22 atoms, 4×4×4 k-mesh, 8×8×8 k-mesh for the density of states): 2.2 min on 16 vCPUs (AMD EPYC).", "The learned potential PET-MAD, first guess at the structure, which DFT may not use (22 atoms): 11 s on 4 vCPUs (AMD EPYC).", "r²SCAN single point, 9 runs (22 atoms): from 8 s (5×5×5 k-mesh, light settings) to 65 s (400 k-points) on 4 vCPUs (AMD EPYC), summing to 2.8 min.", "r²SCAN single point, 5 runs (spin-polarised): from 11 s (22 atoms, 5×5×5 k-mesh, light settings) to 8.0 min (88 atoms, 100 k-points) on 16 vCPUs, summing to 9.3 min.", "r²SCAN relaxation, 7 runs (spin-polarised): from 7 s (22 atoms, 4×4×4 k-mesh, 2 steps) to 4.9 min (88 atoms, 45 k-points, 5 steps) on 16 vCPUs, summing to 6.0 min.", "r²SCAN single point with band energies (22 atoms, 6×6×6 k-mesh, bands at 47 k-points): 11 s on 16 vCPUs (AMD EPYC).", "The learned potential PET-OMat, relaxations of the shaken end members, with the choice of their supercell (88 atoms): 42 s on 4 vCPUs (AMD EPYC).", "icet and the learned potential PET-OMat, search for a special quasirandom structure, and its relaxation to start DFT from (88 atoms): 48 s on 4 vCPUs (AMD EPYC).", "Together these used 6.3 vCPU-hours.", "Of these, the runs added for a random alloy's supercell (methods run: r²SCAN, a learned potential) used 5.7 vCPU-hours.", "A calculation may also rest on runs that weren't added for it.", "Its runs, timed or not, include those on its pure end members."]}}